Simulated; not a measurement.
{"formula": "TlAsF6", "space_group": "R-3", "property": "relaxed structure and formation energy", "method": {"name": "r²SCAN", "program": "our DFT code", "known_error": "On oxides and halides in our tests, it missed measured formation enthalpies by 0.07 eV per atom and volumes by 1% on average. Its competing phases and elements may have used any of our builds. Put on one zero, their energies agreed within 0.13 meV per atom in nine of ten, but about one magnetic run in fifty ended in another state."}, "notes": ["A learned potential took the relaxation's first steps, and DFT finished it. No distortion of lower symmetry was looked for, except any that an order of spins or orbitals brings, so the crystal may be unstable against one.", "The values with spin–orbit coupling rest on a further run, with no atom moved. All the others leave it out. In our tests on six compounds, our DFT code and VASP differed by 0.01 eV per atom on average in the coupling's effect on the formation energy.", "The hull is built from a list of measured and predicted phases of these elements, in the same method. Most of those were relaxed by a learned potential and then loosely by DFT, which in a few left the potential's cell as it was.", "Without spin–orbit coupling, which lowers free atoms of Tl, Pb, Bi and Po, the cohesive energy is too high.", "The formation energy is relative to hcp Tl, black As (not its usual form) and F₂ molecules.", "Without spin–orbit coupling, the gap in r²SCAN of a halide of Tl or Pb is typically about 10% too narrow.", "With spin–orbit coupling a gap in r²SCAN is usually too narrow, so it needn't be nearer the real one than the gap without."], "structure": {"cell": {"a": 7.471, "c": 7.524}, "sites": [["Tl", "3a", 0, 0, 0], ["As", "3b", 0, 0, 0.5], ["F", "18f", 0.0585, 0.2118, 0.635]], "relaxed_in": "r²SCAN", "before_relaxation": {"source": "a calculated one from the Materials Project", "space_group": "R-3", "cell": {"a": 7.441, "c": 7.448}, "sites": [["Tl", "3a", 0, 0, 0], ["As", "3b", 0, 0, 0.5], ["F", "18f", 0.0612, 0.2138, 0.6369]]}}, "values": {"formation_energy_eV_per_atom": -2.337, "energy_above_hull_meV_per_atom": 0, "cohesive_energy_eV_per_atom": 3.61, "band_gap_eV": 5.45, "gap_is_direct": false, "least_direct_gap_eV": 5.55, "density_g_per_cm3": 5.39, "volume_Å3_per_atom": 15.16, "magnetic_order": "none", "formation_energy_with_spin_orbit_eV_per_atom": -2.309, "band_gap_with_spin_orbit_eV": 5.34, "least_direct_gap_with_spin_orbit_eV": 5.45, "dimensions_of_bonding": 3, "is_polar": false, "nearest_neighbours_Å": {"As–F": 1.74, "Tl–F": 2.97}, "neighbours": {"Tl": "12 F (6 at 2.97 and 6 at 3.09 Å) [distorted TlF₁₂ cuboctahedron]", "As": "6 F at 1.74 Å [AsF₆ octahedron]", "F": "1 As at 1.74 Å and 2 Tl at 2.97 and 3.09 Å"}, "lowest_mixture_of_other_formulas": [{"formula": "As2F8", "space_group": "P2_1/m", "share_of_atoms": 0.625, "formation_energy_eV_per_atom": -2.247, "structure_is_by_analogy": true}, {"formula": "TlF2", "space_group": "C2/c", "share_of_atoms": 0.375, "formation_energy_eV_per_atom": -2.018, "structure_is_from": "OQMD"}], "energy_above_that_mixture_meV_per_atom": -175}, "notes_on_the_results": {"notes": ["Through its 12 F, Tl shares faces with 2 As, edges with 6 Tl, and corners with 6 As. Through its 6 F, As shares faces with 2 Tl, and corners with 6 Tl.", "Another structure of this formula, one built by analogy with a form of TlSbF₆, in space group R-3m, lies 3 meV per atom above the crystal, which counts as a tie, and its volume is about 3% larger.", "The relaxed crystal is itself among the listed phases, one from the Materials Project, and the Materials Project or the COD lists a sample in its space group.", "No moments survive from a start with parallel spins.", "The band gap is indirect, from a point near k = (0.72, −0.5, 0.49) to the zone-boundary point k = (0.5, 0, 0.5). The least direct gap lies at the zone-boundary point k = (0.5, 0, 0.5). Here k is in the reciprocal axes of the conventional cell."]}, "run_times": {"relaxation_and_ground_state": ["Our DFT code, r²SCAN single point, 2 runs (8 atoms): 6 s (81 k-points, spin-polarised) and 6 s (54 k-points) on 4 vCPUs (AMD EPYC).", "Our DFT code, r²SCAN relaxation (8 atoms, 81 k-points, 7 steps): 10 s on 4 vCPUs (AMD EPYC).", "Our DFT code, r²SCAN relaxation (8 atoms, 320 k-points, 2 steps): 7 s on 16 vCPUs (AMD EPYC).", "Our DFT code, r²SCAN single point with band energies, 3 runs (8 atoms, 81 k-points): from 7 s (bands at 38 k-points) to 9 s (bands at 110 k-points) on 4 vCPUs (AMD EPYC), summing to 23 s.", "Our DFT code, r²SCAN+SOC single point with band energies (8 atoms, 54 k-points, bands at 11 k-points): 10 s on 4 vCPUs (AMD EPYC).", "Our DFT code, r²SCAN+SOC single point with band energies (8 atoms, 54 k-points, with a search for the band edges over many further k-points): 8 s on 16 vCPUs (AMD EPYC).", "Together these used 7.7 vCPU-minutes."]}}